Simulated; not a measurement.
{"formula": "AgAl3As2Te2", "space_group": "P-4m2", "property": "lattice thermal conductivity", "of": {"temperature_K": 600}, "method": {"name": "the phonons' Boltzmann equation with three-phonon, four-phonon and isotope scattering, and wave-like tunnelling between branches, on forces from r²SCAN+rVV10", "program": "The DFT code, phono3py 4.13 and FourPhonon 1.3, with our own scripts for the force constants", "known_error": "In our test of r²SCAN near 300 K on 7 crystals with such strongly damped phonons, it was typically a factor of 1.4 from the measured value, and mostly too low."}, "notes": ["The crystal is taken as perfectly ordered, and any mixing of its elements on one kind of site, as in a solid solution, would usually lower the conductivity, and greatly if their masses differ widely.", "The conductivity is a mean over directions, for the perfect lattice as it is at 0 K, whether or not that survives to this temperature.", "The force constants were fitted to the forces in 140 randomly displaced supercells, with Born charges found by perturbation theory with r²SCAN.", "The strongest bonds set the cubic forces' share, which says little of a loosely held atom.", "The carriers' medians are weighted by the heat that each mode carries, and that of the free path needn't be the product of the other two. These medians follow whichever modes still carry the heat, so more scattering can raise them.", "The carriers' speed along a direction is only its part that way, and the figures that name no direction are of the mean.", "Branches are counted from the lowest at each wavevector.", "The phonons' mesh has 1,445 wavevectors, and a listed mode's share of the heat is that of all its equivalent wavevectors together. The modes nearest Γ also stand for the longer waves that the mesh misses, so their shares, and those of the lowest frequencies, depend on the mesh. The four-phonon rates are sampled at random, so the lifetime and share of a mode that is scattered mostly that way can be far off.", "Tunnelling between branches is in the conductivity, and is left out of the shares of the heat and of the medians.", "The grains' walls are taken to scatter every phonon. The values by axis within one grain have the bulk crystal's tunnelling.", "Wavevectors q are in the reciprocal axes of the conventional cell.", "The values leave out spin–orbit coupling.", "The remaining notes are on the crystal's structure and ground state.", "r²SCAN+rVV10 puts Cu's and Ag's filled d levels too high, so such a compound's gap is typically 0.6 to 1.1 eV too narrow, and can close."], "caution": "Some of these results are doubtful; see the notes after them.", "structure": {"cell": {"a": 4.123, "c": 12.369}, "sites": [["Ag", "1a", 0, 0, 0], ["Al", "1d", 0, 0, 0.5], ["Al", "2f", 0.5, 0.5, 0.2775], ["As", "2g", 0, 0.5, 0.3886], ["Te", "2g", 0, 0.5, 0.8522]], "relaxed_in": "r²SCAN+rVV10", "starting_structure": "a calculated one, made by putting other elements into a structure from the Materials Project or the Crystallography Open Database and relaxing it with the learned potential PET-OMat"}, "values": {"conductivity_W_per_m_K": 1.3, "conductivity_by_axis_W_per_m_K": {"a": 1.7, "b": 1.7, "c": 0.54}, "isotopically_pure_conductivity_W_per_m_K": 1.3, "conductivity_in_100_nm_grains_W_per_m_K": 1.1, "conductivity_by_axis_within_one_100_nm_grain_W_per_m_K": {"a": 1.5, "b": 1.5, "c": 0.42}, "frequency_below_which_heat_is_carried_in_100_nm_grains_cm-1": {"50%": 74, "90%": 313}, "percent_of_heat_by_the_lowest_three_branches_in_100_nm_grains": 22, "lattice_thermal_diffusivity_mm2_per_s": 0.84, "isochoric_heat_capacity_MJ_per_m3_K": 1.54, "heat_carriers": {"median_free_path_nm": 6.2, "median_speed_km_per_s": 1.7, "median_lifetime_ps": 3.6, "percent_of_heat_capacity_that_carries_half_the_heat": 4.4}, "heat_carriers_along_the_best_direction": {"median_speed_km_per_s": 1.4, "median_lifetime_ps": 3.5, "percent_of_heat_capacity_that_carries_half_the_heat": 3.0}, "heat_carriers_along_the_worst_direction": {"median_speed_km_per_s": 1.7, "median_lifetime_ps": 20, "percent_of_heat_capacity_that_carries_half_the_heat": 0.07}, "frequency_below_which_heat_is_carried_cm-1": {"50%": 68, "90%": 188}, "percent_of_heat_by_frequency_cm-1": {"0 to 50": 36, "50 to 100": 39, "100 to 150": 11, "150 to 200": 5, "200 to 250": 0, "250 to 300": 0, "300 to 350": 6, "over 350": 3}, "percent_of_heat_by_branch": {"1": 10, "2": 12, "3": 8, "4": 17, "5": 13, "6": 11, "7 to 24": 30}, "modes_that_carry_the_most_heat": [{"branch": 2, "at": "q = (1/17, 0, 0)", "equivalent_wavevectors": 4, "frequency_cm-1": 11, "speed_km_per_s": 2.4, "lifetime_ps": 72, "percent_of_heat": 3.5}, {"branch": 1, "at": "q = (1/17, 0, 0)", "equivalent_wavevectors": 4, "frequency_cm-1": 8, "speed_km_per_s": 1.7, "lifetime_ps": 130, "percent_of_heat": 3.1}, {"branch": 3, "at": "q = (0, 0, 1/5)", "equivalent_wavevectors": 2, "frequency_cm-1": 23, "speed_km_per_s": 4.3, "lifetime_ps": 22, "percent_of_heat": 2.0}, {"branch": 2, "at": "q = (1/17, 0, 1/5)", "equivalent_wavevectors": 8, "frequency_cm-1": 16, "speed_km_per_s": 1.9, "lifetime_ps": 30, "percent_of_heat": 1.7}, {"branch": 1, "at": "q = (1/17, 0, 1/5)", "equivalent_wavevectors": 8, "frequency_cm-1": 14, "speed_km_per_s": 1.6, "lifetime_ps": 30, "percent_of_heat": 1.2}, {"branch": 5, "at": "q = (2/17, 1/17, 1/5)", "equivalent_wavevectors": 16, "frequency_cm-1": 57, "speed_km_per_s": 3.3, "lifetime_ps": 3.8, "percent_of_heat": 0.9}, {"branch": 3, "at": "q = (1/17, 0, 0)", "equivalent_wavevectors": 4, "frequency_cm-1": 21, "speed_km_per_s": 3.6, "lifetime_ps": 8.6, "percent_of_heat": 0.9}, {"branch": 2, "at": "q = (0, 0, 1/5)", "equivalent_wavevectors": 2, "frequency_cm-1": 12, "speed_km_per_s": 2.0, "lifetime_ps": 47, "percent_of_heat": 0.9}], "heat_capacity_weighted_anharmonic_linewidth_percent_of_frequency": 4.6, "cubic_forces_at_classical_thermal_displacements_percent_of_harmonic": 26, "four_phonon_percent_of_heat_carrying_phonons_scattering": 32, "tunnelling_percent_of_conductivity": 11}, "ground_state": {"method": "r²SCAN+rVV10", "program": "dft", "energy_above_hull_meV_per_atom": 32, "magnetic_order": "none"}, "notes_on_the_results": {"notes": ["The conductivity would be 53% higher without four-phonon scattering, and 1% lower in the relaxation-time approximation.", "Our own correction for the longest sound waves, which phono3py's mesh samples poorly, gives 6% of the conductivity.", "Tunnelling isn't calculated again for the mean values without four-phonon scattering, with one isotope of each element and in grains, but is held at 0.15 W/(m K).", "By the fitted force constants, the lowest optical mode at Γ is 31 cm⁻¹, moving the atoms mostly perpendicular to c, with 40% of its kinetic energy on Te, 40% on Ag and 12% on As; and the lowest mode of the waves that double the cell, at X, is 16 cm⁻¹, moving the atoms mostly perpendicular to c, with 57% of its kinetic energy on Ag and 43% on Te. Under 40 cm⁻¹ the fit can be off by tens of cm⁻¹, and can hide a weak instability.", "At 600 K its phonons are strongly damped. Heat then also shifts their frequencies, which is left out, and can change the value by a third or more.", "A separate calculation of its harmonic spectrum, by frozen waves, found no imaginary mode at its own wavevectors."]}, "run_times": {"this_property": ["Drawing of randomly displaced supercells: 1 s on 4 vCPUs (AMD EPYC).", "r²SCAN+rVV10 single point, 116 runs: from 7 s (32 atoms, 2×2×2 k-mesh) to 35 s (40 atoms, 2×2×2 k-mesh) on 16 vCPUs, summing to 26 min.", "r²SCAN+rVV10 single point, 28 runs (24 atoms, 12 k-points): 17 to 25 s each on 4 vCPUs (AMD EPYC), summing to 9.5 min.", "r²SCAN DFPT permittivity and Born charges with their ground state (8 atoms, 128 k-points, 432-point k-mesh for the density and further k-points of its own for the field's response): 34 s on 16 vCPUs (AMD EPYC).", "phono3py and FourPhonon, phonon Boltzmann transport with three-phonon scattering and randomly sampled four-phonon processes, after a fit of force constants to given forces (8 atoms, 1,445 three-phonon q-points): 3.1 min on 16 vCPUs (AMD EPYC).", "Together these used 8.7 vCPU-hours."]}}